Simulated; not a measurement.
{"formula": "Ru2Rh3Pt", "space_group": "Cmcm", "property": "Bader charges", "method": {"name": "r²SCAN, with Bader's analysis of the density", "program": "our DFT code", "known_error": "In our tests on over 100 crystals, our DFT code's and VASP's mean charges of an element differed by 0.01 e in the median, and by about 0.3 e at most, in perchlorates, where our DFT code's match a calculation with all the electrons."}, "notes": ["A Bader charge is not an oxidation state: in a salt it's usually smaller, and in an alloy it also counts how the atoms share the space.", "Our own script averages the atoms' charges, and gives any maximum of the density on a bond between two like atoms of a non-metal or metalloid to those atoms.", "Electrons between the atoms, as in an electride, count as an atom's unless the density has a maximum there.", "The values leave out spin–orbit coupling."], "structure": {"cell": {"a": 2.701, "b": 14.09, "c": 8.776}, "sites": [["Ru", "4a", 0, 0, 0], ["Ru", "4c", 0, 0.4455, 0.25], ["Rh", "4c", 0, 0.107, 0.25], ["Rh", "8f", 0, 0.3382, 0.502], ["Pt", "4c", 0, 0.7791, 0.25]], "relaxed_in": "r²SCAN", "starting_structure": "a calculated one from the Alexandria database"}, "values": {"mean_charges_e": {"Ru": 0.17, "Rh": 0.0, "Pt": -0.33}, "mean_basin_volumes_Å3": {"Ru": 13.3, "Rh": 13.7, "Pt": 15.8}}, "ground_state": {"method": "r²SCAN", "program": "our DFT code", "energy_above_hull_meV_per_atom": 44, "magnetic_order": "none"}, "run_times": {"this_property": ["Our DFT code, r²SCAN single point with Bader charges (12 atoms, 540 k-points): 60 s on 4 vCPUs (Intel Xeon)."]}}